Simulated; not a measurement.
{"formula": "SrCa2MgBr8", "space_group": "P2/m", "property": "band gap", "method": {"name": "HSE06, without phonons or spin–orbit coupling, but for the values that name the coupling", "program": "dft"}, "notes": ["The change that spin–orbit coupling makes to the gap is from HSE06 made self-consistent with it."], "values": {"band_gap_eV": 5.31, "gap_type": "direct", "valence_top_at": "Γ", "conduction_bottom_at": "Γ", "least_direct_gap_eV": 5.31, "band_gap_with_spin_orbit_eV": 5.17, "least_direct_gap_with_spin_orbit_eV": 5.17}, "structure": {"cell": {"a": 6.467, "b": 8.592, "c": 6.826, "beta": 90.46}, "sites": [["Sr", "1a", 0, 0, 0], ["Ca", "2l", 0.5, 0.2611, 0.5], ["Mg", "1b", 0, 0.5, 0], ["Br", "2m", 0.2638, 0, 0.6415], ["Br", "2n", 0.2448, 0.5, 0.6708], ["Br", "4o", 0.2391, 0.2773, 0.1539]], "relaxed_in": "r²SCAN+rVV10", "starting_structure": "a calculated one from the Alexandria database"}, "ground_state": {"method": "r²SCAN+rVV10", "program": "dft", "energy_above_hull_meV_per_atom": 40, "band_gap_eV": 4.73, "magnetic_order": "none"}, "notes_on_the_results": {"on_the_method": {"known_error": "In our tests on ten ionic halides to which it gave 4 to 6 eV, HSE06 was 1.1 to 2.6 eV narrower than the measured band gap."}}, "run_times": {"this_property": ["HSE06 single point with band energies, 2 runs (12 atoms): 16 s (16 k-points, bands at 6 k-points) and 17 s (12 k-points, bands at 8 k-points) on 16 vCPUs (Intel Xeon).", "r²SCAN+SOC single point with band energies (12 atoms, 3×3×3 k-mesh, with a search for the band edges over many further k-points): 7 s on 16 vCPUs (AMD EPYC).", "HSE06+SOC single point (12 atoms, 12 k-points): 27 s on 16 vCPUs (Intel Xeon).", "r²SCAN single point, 2 runs (12 atoms): 11 s (36 k-points) and 21 s (96 k-points) on 4 vCPUs (Intel Xeon).", "r²SCAN single point with band energies (12 atoms, 36 k-points, bands at 68 k-points): 8 s on 16 vCPUs (AMD EPYC).", "r²SCAN single point with band energies (12 atoms, 36 k-points, bands at 5 k-points): 12 s on 4 vCPUs (Intel Xeon).", "Together these used 23 vCPU-minutes."]}}